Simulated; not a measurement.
{"formula": "Sr", "space_group": "Fm-3m", "property": "the elastic constants, and the bulk, shear and Young's moduli", "method": {"name": "small strains, starting from the crystal as relaxed in vdW-DF2", "program": "VASP 6.6.1", "run_in": "vdW-DF2", "as_run": ["VASP strained the relaxed crystal, in vdW-DF2."], "in_general": "The cell is strained slightly along each independent direction, its atoms are relaxed, and the elastic constants are read from the stresses, in the ground state's own method and magnetic order. The moduli are Hill's means for a dense polycrystal at 0 K. They say how a perfect crystal gives at first, and nothing of when it yields or breaks. Our DFT code, VASP or ABINIT gives the forces and stresses, and our own scripts fit the constants to them. Outside our DFT code they also relax the atoms, and they correct VASP's stress for its cutoff."}, "notes": ["VASP strained the relaxed crystal, in vdW-DF2."], "caution": "Some of these results are doubtful; see the notes after them.", "structure": {"cell": {"a": 6.017}, "sites": [["Sr", "4a", 0, 0, 0]], "relaxed_in": "vdW-DF2", "starting_structure": "a measured one from the Crystallography Open Database"}, "values": {"bulk_modulus_in_GPa": 12, "shear_modulus_in_GPa": 7, "Young's_modulus_in_GPa": 18}, "notes_on_the_results": {"notes": ["Elastic constants in GPa (atoms relaxed under strains of about 2%): C₁₁ = 15.3, C₁₂ = 10.9, C₄₄ = 14.4.", "A polycrystal, by Hill's mean: bulk modulus 12.4 GPa, shear modulus 7.0 GPa, Young's modulus 17.6 GPa, Poisson's ratio 0.26. The crystal is so anisotropic that the mean is only a rough guide, since Reuss's and Voigt's bounds put the shear modulus between 4.4 and 9.5 GPa."]}, "run_times": {"this_calculation": ["The learned potential PET-OMat, finite-difference Hessian to precondition DFT's relaxation, 2 runs (1 atom): 1 s each on 4 vCPUs (Intel Xeon).", "VASP, vdW-DF2 relaxation in a fixed cell for the elastic constants, 2 runs (1 atom, 19×19×19 k-mesh, 1 step): 95 s to 1.8 min each on 16 vCPUs (AMD EPYC).", "Together these used 55 vCPU-minutes."]}}